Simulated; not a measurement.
{"formula": "CaAcAgTe3", "space_group": "P2_1/m", "property": "self-trapping of a carrier as a small polaron", "of": {"carrier": "hole"}, "method": {"name": "r²SCAN+rVV10 supercell at one k-point, searched from several distortions in PBEsol, with the carrier's self-interaction avoided by taking its energy from an orbital of the distorted, neutral cell and its forces from a run with a twentieth of it", "program": "VASP 6.6.1, with our DFT code for the permittivities", "known_error": "In 34 cases in oxides and halides, of which only three were free holes, it agreed with measurement on whether a carrier traps itself."}, "notes": ["A starting distortion around a single atom was calculated for Te, and for no other element.", "Only a few of the crystal's bonds and sites were distorted, so a trap elsewhere isn't ruled out.", "The values leave out spin–orbit coupling.", "The remaining notes are on the crystal's structure and ground state.", "r²SCAN+rVV10 puts Cu's and Ag's filled d levels too high, so such a compound's gap is typically 0.6 to 1.1 eV too narrow, and can close.", "With spin–orbit coupling a gap in r²SCAN+rVV10 is usually too narrow, so it needn't be nearer the real one than the gap without."], "structure": {"cell": {"a": 9.079, "b": 4.47, "c": 9.881, "beta": 103.24}, "sites": [["Ag", "2e", 0.0786, 0.25, 0.0779], ["Ca", "2e", 0.6677, 0.25, 0.6609], ["Ac", "2e", 0.1873, 0.25, 0.7414], ["Te", "2e", 0.093, 0.25, 0.3696], ["Te", "2e", 0.5739, 0.25, 0.3353], ["Te", "2e", 0.7505, 0.25, 0.9899]], "relaxed_in": "r²SCAN+rVV10", "starting_structure": "a calculated one from the Alexandria database"}, "values": {"trapping_energy_eV": 0.0}, "ground_state": {"method": "r²SCAN+rVV10", "program": "our DFT code", "energy_above_hull_meV_per_atom": 21, "magnetic_order": "none"}, "notes_on_the_results": {"notes": ["The supercell has 48 atoms, and its images lie 11.8 Å apart. In that cell, at one mean-value k-point, away from Γ, VASP relaxed five starting distortions with PBEsol, in which none bound the hole, and then the likeliest of them with r²SCAN+rVV10. In r²SCAN+rVV10, at that k-point, the undistorted cell's highest filled orbital is 73% on Te, 18% on Ag and 7% on Ac, counting only what lies within spheres about the atoms.", "No self-trapped hole was found. From the likeliest starting structure it spread too far to count as localised in both functionals, even when the forces that it exerts on the atoms were artificially increased. So the trapping energy is given as 0. A large polaron, wider than the cell, isn't ruled out."]}, "run_times": {"this_property": ["Our DFT code, r²SCAN single point, 2 runs (12 atoms): 26 s (30 k-points) and 66 s (100 k-points) on 4 vCPUs (Intel Xeon).", "Our DFT code, r²SCAN single point with band energies (12 atoms, 30 k-points, bands at 68 k-points): 12 s on 16 vCPUs (AMD EPYC).", "Our DFT code, r²SCAN single point with band energies, 2 runs (12 atoms, 30 k-points): 30 s (bands at 20 k-points) and 34 s (bands at 24 k-points) on 4 vCPUs (Intel Xeon).", "Our DFT code, r²SCAN DFPT Γ-point phonons, permittivity and Born charges with their ground state (12 atoms, 72 k-points, 192-point k-mesh for the field's response in a reduced basis): 14 min on 16 vCPUs (AMD EPYC).", "pydefect, finite-size charge corrections: 2 s on 4 vCPUs (AMD EPYC)."]}}